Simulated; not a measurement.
{"formula": "Ba3Fe3NbSi2O14", "space_group": "P321", "property": "relaxed structure and formation energy", "method": {"name": "r²SCAN+U (U = 2.5 eV on Fe)", "program": "dft", "known_error": "On oxides and halides with a U in our tests, it missed measured formation enthalpies by 0.03 eV per atom and volumes by 1% on average. Its competing phases and elements may have used any of our builds. Put on one zero, their energies agreed within 0.13 meV per atom in nine of ten, but about one magnetic run in fifty ended in another state."}, "notes": ["A learned potential took the relaxation's first steps, and DFT finished it. No distortion of lower symmetry was looked for, except any that an order of spins or orbitals brings, so the crystal may be unstable against one.", "The hull is built from a list of measured and predicted phases of these elements, in the same method. Most of those were relaxed by a learned potential and then loosely by DFT, which in a few left the potential's cell as it was.", "The energies of the metals with a U, and of O₂, F₂ and Cl₂, each have a shift that is fitted to measured formation enthalpies.", "A label such as O1 counts that element's sites, in the structure's order.", "Our list of phases has no other structure of this formula, so none was compared.", "In our tests on oxides, the gap in r²SCAN with a U missed measured ones by 0.5 eV on average, and was about as often too wide as too narrow.", "r²SCAN+U can choose the wrong magnetic order, or give one to a crystal that really has none."], "caution": "Some of these results are doubtful; see the notes after them.", "structure": {"cell": {"a": 8.577, "c": 5.249}, "sites": [["Ba", "3e", 0.4317, 0, 0], ["Fe", "3f", 0.7478, 0, 0.5], ["Nb", "1a", 0, 0, 0], ["Si", "2d", "1/3", "2/3", 0.5234], ["O", "2d", "1/3", "2/3", 0.2191], ["O", "6g", 0.1006, 0.2158, 0.224], ["O", "6g", 0.1769, 0.7016, 0.6476]], "relaxed_in": "r²SCAN+U (U = 2.5 eV on Fe)", "before_relaxation": {"source": "a calculated one from the Materials Project", "space_group": "P321", "cell": {"a": 8.704, "c": 5.319}, "sites": [["Ba", "3e", 0.4286, 0, 0], ["Fe", "3f", 0.7445, 0, 0.5], ["Nb", "1a", 0, 0, 0], ["Si", "2d", "1/3", "2/3", 0.5235], ["O", "2d", "1/3", "2/3", 0.2203], ["O", "6g", 0.1048, 0.2166, 0.2236], ["O", "6g", 0.176, 0.6988, 0.6482]]}}, "values": {"formation_energy_eV_per_atom": -2.785, "energy_above_hull_meV_per_atom": 3, "band_gap_eV": 2.92, "gap_is_direct": false, "least_direct_gap_eV": 3.13, "density_g_per_cm3": 4.73, "volume_Å3_per_atom": 14.54, "magnetic_order": "ferrimagnetic", "kind_of_order_is_decided_in_this_method": false, "net_moment_μB_per_formula_unit": 5.0, "dimensions_of_bonding": 3, "is_polar": false, "nearest_neighbours_Å": {"Si–O": 1.6, "Fe–O": 1.87, "Nb–O": 1.99, "Ba–O": 2.68}, "neighbours": {"Ba": "8 O at 2.68 to 3.03 Å", "Fe": "4 O (2 at 1.87 and 2 at 1.91 Å) [FeO₄ tetrahedron, angles 105 to 129°]", "Nb": "6 O at 1.99 Å [NbO₆ octahedron]", "Si": "4 O (1 at 1.60 and 3 at 1.65 Å) [SiO₄ tetrahedron, angles 105 to 113°]", "O1": "1 Si at 1.60 Å and 3 Ba at 2.79 Å", "O2": "1 Fe at 1.87 Å, 1 Nb at 1.99 Å (Fe–O–Nb 124°) and 1 Ba at 2.68 Å", "O3": "1 Si at 1.65 Å, 1 Fe at 1.91 Å (Si–O–Fe 133°) and 2 Ba at 2.75 and 3.03 Å"}, "shortest_distances_of_other_pairs_Å": {"Fe–Si": 3.27, "Fe–Nb": 3.4, "Ba–Si": 3.57, "Ba–Nb": 3.7, "Fe–Fe": 3.75, "Ba–Fe": 3.77}, "lowest_mixture_of_other_formulas": [{"formula": "BaSiO3", "space_group": "C2/c", "share_of_atoms": 0.435, "formation_energy_eV_per_atom": -3.331, "structure_is_from": "the Materials Project"}, {"formula": "Fe2O3", "space_group": "R-3c", "share_of_atoms": 0.326, "formation_energy_eV_per_atom": -1.703, "structure_is_from": "the Materials Project"}, {"formula": "Ba5Nb4O15", "space_group": "P-3m1", "share_of_atoms": 0.174, "formation_energy_eV_per_atom": -3.303, "structure_is_from": "the Materials Project"}, {"formula": "BaNb2O6", "space_group": "P2_1/c", "share_of_atoms": 0.065, "formation_energy_eV_per_atom": -3.22, "structure_is_from": "the Materials Project"}], "energy_above_that_mixture_meV_per_atom": 3}, "measured": ["The measured magnetic order is antiferromagnetic, helical along c, with moments at 120° in each triangle, at 1.5 K, by neutron diffraction, on a powder and a single crystal (Marty et al., arXiv:0903.4950, 2009).", "The measured ordered moment of its Fe atoms is 4.04 μB, at 1.5 K, by neutron diffraction, on a powder (Marty et al., arXiv:0903.4950, 2009).", "The measured Néel temperature is 27 K, by neutron diffraction, on a single crystal (Stock et al., arXiv:1007.4216, 2010).", "The measured direction of the moments is in the basal plane, by neutron scattering (quoted by Loire et al., arXiv:1010.2008, 2010).", "The measured Weiss temperature is −173 K, from the magnetic susceptibility (Marty et al., arXiv:0903.4950, 2009).", "The measured pressure of the first change of structure is about 3.5 GPa, to a polar P3 structure, at room temperature, by x-ray diffraction, on a powder (Lyubutin et al., Molecules, 2020).", "The measured quadrupole splitting of its Fe atoms is 1.29 mm/s, at 27 K, by Mössbauer spectroscopy (Marty et al., arXiv:0903.4950, 2009).", "A real order can be non-collinear, or repeat over a longer distance than any of the few arrangements that are calculated.", "An ordered moment that is measured by neutrons includes the orbital part, and in an antiferromagnet is lowered by zero-point fluctuations of the spins, while a calculated one is the spin within a sphere."], "notes_on_the_results": {"notes": ["Through its 8 O, Ba shares edges with 4 Ba, 1 Nb and 2 Si, and corners with 6 Fe and 2 Si. Through its 4 O, Fe shares corners with 6 Ba, 2 Nb and 2 Si. Through its 6 O, Nb shares edges with 3 Ba, and corners with 6 Fe. Through its 4 O, Si shares edges with 3 Ba, and corners with 3 Ba and 3 Fe.", "The formation energy is relative to bcc Ba, Fe's fitted energy, bcc Nb, diamond Si and O₂'s fitted energy.", "The relaxed crystal is itself among the listed phases, one from the Materials Project, and the Materials Project or the COD lists a sample in its space group.", "The magnetic order is undecided, since most of the net moment is that of Fe spins, alone or in chains or layers, on which the other spins' couplings largely cancel, and no order was obtained that differs only in that these alternate.", "A non-collinear magnetic order, of which none was calculated, is likely to be lower.", "Occupations of the d shells' natural orbitals, out of 1 for each spin, with U = 2.5 eV on Fe: Fe, majority 1.00 × 2, 0.99 × 3 and minority 0.23, 0.21, 0.17, 0.11 × 2.", "The band gap runs from the top of the valence bands at L in the majority spin to the bottom of the conduction bands at a point near k = (0, 0.4, 0.08) in the other. The least direct gap within one spin lies at Γ. Here k is in the reciprocal axes of the conventional cell."]}, "run_times": {"relaxation_and_ground_state": ["The learned potential PET-OMat, first guess at the structure, which DFT may not use (23 atoms): 11 s on 4 vCPUs (AMD EPYC).", "r²SCAN+U single point, 6 runs (23 atoms): from 14 s (36 k-points, light settings) to 38 s (72 k-points, spin-polarised, light settings) on 4 vCPUs, summing to 3.0 min.", "r²SCAN+U single point, 10 runs (spin-polarised): from 10 s (23 atoms, 36 k-points, light settings) to 81 s (46 atoms, 72 k-points) on 16 vCPUs (AMD EPYC), summing to 5.6 min.", "r²SCAN+U relaxation (23 atoms, 36 k-points, spin-polarised, 6 steps): 23 s on 16 vCPUs (AMD EPYC).", "r²SCAN+U single point with band energies, 3 runs (23 atoms, 144 k-points, spin-polarised): from 45 s (bands at 46 k-points) to 86 s (bands at 104 k-points) on 16 vCPUs (AMD EPYC), summing to 3.0 min.", "Together these used 2.6 vCPU-hours."]}}